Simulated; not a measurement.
{"formula": "SrCuGaAl", "space_group": "R3m", "property": "Bader charges", "method": {"name": "r²SCAN, with Bader's analysis of the density", "program": "our DFT code", "known_error": "In our tests on over 100 crystals, our DFT code's and VASP's mean charges of an element differed by 0.01 e in the median, and by about 0.3 e at most, in perchlorates, where our DFT code's match a calculation with all the electrons."}, "notes": ["A Bader charge is not an oxidation state: in a salt it's usually smaller, and in an alloy it also counts how the atoms share the space.", "Our own script averages the atoms' charges, and gives any maximum of the density on a bond between two like atoms of a non-metal or metalloid to those atoms.", "Electrons between the atoms, as in an electride, count as an atom's unless the density has a maximum there."], "values": {"mean_charges_e": {"Sr": 1.34, "Cu": -1.35, "Ga": -0.91, "Al": 0.92}, "mean_basin_volumes_Å3": {"Sr": 21.4, "Cu": 23.9, "Ga": 27.7, "Al": 15.9}}, "structure": {"cell": {"a": 4.257, "c": 16.995}, "sites": [["Sr", "3a", 0, 0, 0], ["Cu", "3a", 0, 0, 0.1867], ["Ga", "3a", 0, 0, 0.7964], ["Al", "3a", 0, 0, 0.5231]], "relaxed_in": "r²SCAN", "starting_structure": "a calculated one from the Alexandria database"}, "ground_state": {"method": "r²SCAN", "program": "our DFT code", "energy_above_hull_meV_per_atom": 92, "magnetic_order": "none"}, "run_times": {"this_property": ["Our DFT code, r²SCAN single point with Bader charges (4 atoms, 2,560 k-points): 29 s on 4 vCPUs (AMD EPYC)."]}}